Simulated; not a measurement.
{"formula": "Ag2CuAsSe4", "space_group": "I-4", "property": "point defect", "of": {"defect": "Ag vacancy", "site": ["Ag", "2a", 0, 0, 0]}, "method": {"name": "HSE06 supercell at one k-point, with the atoms held where r²SCAN+rVV10 left them after a search in PBEsol, and corrected for its size", "program": "VASP 6.6.1, with our DFT code for the band gap and the permittivities, and pydefect 0.10.1 for the correction", "known_error": "This sort of defect wasn't checked systematically, but donors' levels deeper than 0.1 eV were 0.3 eV from measured ones on average, and anion vacancies' 0.5 eV; those tests had no host whose gap r²SCAN closes."}, "notes": ["A shallow level's depth isn't the hybrid's own, since the model takes its mass and permittivity from the study in r²SCAN.", "The remaining notes are on the crystal's structure and ground state.", "r²SCAN+rVV10 puts Cu's and Ag's filled d levels too high, so such a compound's gap is typically 0.6 to 1.1 eV too narrow, and can close."], "caution": "Some of these results are doubtful; see the notes after them.", "values": {"host_band_gap_eV": 0.41, "stable_charges": [0, -1], "transition_levels": [{"charges": "0/-1", "above_valence_band_eV": 0.09, "below_conduction_band_eV": 0.32, "kind": "shallow acceptor"}]}, "structure": {"cell": {"a": 5.946, "c": 10.825}, "sites": [["Ag", "2a", 0, 0, 0], ["Ag", "2c", 0, 0.5, 0.25], ["Cu", "2b", 0, 0, 0.5], ["As", "2d", 0, 0.5, 0.75], ["Se", "8g", 0.214, 0.2524, 0.622]], "relaxed_in": "r²SCAN+rVV10", "starting_structure": "a calculated one from the Alexandria database"}, "ground_state": {"method": "r²SCAN+rVV10", "program": "our DFT code", "energy_above_hull_meV_per_atom": 35, "magnetic_order": "none"}, "notes_on_the_results": {"notes": ["Charges from +1 to −1 were calculated, in a supercell of 48 atoms whose images lie 10.8 Å apart. There, at one mean-value k-point, away from Γ, VASP relaxed seven defect structures with PBEsol, and then, with r²SCAN+rVV10, the best at each charge that the defect held. A relaxation stops, often at its first step in the second functional, once it is predicted to gain under 4 meV more in the first or 8 meV in the second, and that gain is counted. One that runs out of steps may have up to 50 meV left. The size correction (after Kumagai and Oba) uses a static permittivity taken as 18.1. In our DFT code's perturbation theory with r²SCAN a polar vibration is too near zero in frequency to fix the permittivity, and that vibration is taken as real and very soft. That functional gives this crystal next to no gap, so the permittivity is a rough one, from a coarse k-mesh that avoids the points of high symmetry. Of two sites it is on the one that is lowest at a charge of −1, by 0.08 eV in PBEsol. Its other charges were started only there, and on another site its levels may differ.", "VASP then ran HSE06 on two of the defect's structures and on the perfect cell, with the atoms held. Those are the states that were stable in r²SCAN or might become so, and the hybrid hasn't tested any other charge. The valence-band top is the perfect cell's highest level, moved by r²SCAN's step from its k-point to the true top, and the gap of 0.4 eV is HSE06's by our DFT code.", "As the Fermi level rises through the gap, the defect's charge goes from 0 to −1. (0/−1) is shallow: no deeper state of its hole was found, and a hydrogen-like model with a calculated band mass of 2.3 free-electron masses binds it by roughly 0.093 eV. No positive state was found to be stable in the gap.", "Counting from the valence-band top, the study from r²SCAN+rVV10's energies, in the same gap, has (0/−1) shallow, about 0.093 eV from the valence-band top by a hydrogen-like model.", "At a charge of −1, its 4 nearest Se (at first 2.61 Å away) move about 0.35 Å inwards.", "In HSE06 some of the charge is in a band at a charge of 0, so that state is left out.", "These further numbers aren't settled. A state at a charge of 0 isn't counted, since some of the charge is in a band. If it is counted, then by HSE06's own states, at 0 and −1, (0/−1) lies 0.13 eV inside the valence band. The energy of so spread a hole depends on the cell. At its one k-point, the perfect crystal's highest filled level lies 0.23 eV below the valence-band top, and the hole gains up to 0.11 eV by exchange with itself.", "With so narrow a gap in r²SCAN the bands are far from parabolic, so the band mass is rough, and so is a shallow level's depth.", "In r²SCAN+rVV10 the crystal's bands meet or nearly do, so its step to the valence-band top is rough."]}, "run_times": {"this_property": ["Our DFT code, r²SCAN single point, 2 runs (8 atoms): 11 s (4×4×4 k-mesh) and 22 s (200 k-points) on 4 vCPUs (AMD EPYC).", "Our DFT code, r²SCAN single point with band energies, 4 runs (8 atoms, 128 k-points): from 17 s (bands at 18 k-points) to 35 s (bands at 97 k-points) on 4 vCPUs (AMD EPYC), summing to 89 s.", "Our DFT code, r²SCAN single point with band energies (8 atoms, 128 k-points, bands at 571 k-points): 33 s on 16 vCPUs (AMD EPYC).", "Our DFT code, HSE06 single point with band energies, 2 runs (8 atoms, 75 k-points, bands at 3 k-points): 72 to 76 s each on 16 vCPUs (Intel Xeon).", "Our DFT code, HSE06 single point (8 atoms, 75 k-points): 43 s on 16 vCPUs (Intel Xeon).", "Our DFT code, r²SCAN single point with band energies (8 atoms, 5×5×5 k-mesh, bands at 4 k-points): 7 s on 4 vCPUs (AMD EPYC).", "Our DFT code, r²SCAN DFPT permittivity and Born charges with their ground state (8 atoms, 4×4×4 k-mesh): 4.2 min on 16 vCPUs (Intel Xeon).", "Our DFT code, r²SCAN DFPT Γ-point phonons with their ground state (8 atoms, 4×4×4 k-mesh): 12 min on 16 vCPUs (Intel Xeon).", "pydefect, finite-size charge corrections, 7 runs: 2 s each on 4 vCPUs (AMD EPYC), summing to 14 s.", "Its runs, timed or not, include those on the perfect crystal, and the semilocal search for the defect's structures."]}}